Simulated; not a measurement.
{"formula": "BaRhF5", "space_group": "C2/c", "property": "band gap", "method": {"name": "HSE06, without phonons or spin–orbit coupling, but for the values that name the coupling", "program": "dft", "known_error": "In our tests on 13 compounds of Ru, Rh or Os without moments, to which it gave under 2.3 eV, HSE06's gap was always wider than the measured one, by 0.35 eV on average."}, "notes": ["If this gap lies between the filled and the empty d levels of Rh, excitations within that shell can absorb light far below it.", "Coordinates of k are in the reciprocal axes of the conventional cell."], "caution": "The crystal's structure or ground state is in some doubt; see the notes after the results.", "structure": {"cell": {"a": 9.84, "b": 7.193, "c": 7.913, "beta": 115.03}, "sites": [["Ba", "4e", 0, 0.4513, 0.25], ["Rh", "4a", 0, 0, 0], ["F", "4e", 0, 0.0683, 0.25], ["F", "8f", 0.0209, 0.2711, 0.9716], ["F", "8f", 0.2181, 0.0331, 0.6177]], "relaxed_in": "r²SCAN", "starting_structure": "a calculated one from the Alexandria database"}, "values": {"band_gap_eV": 2.87, "gap_type": "direct", "valence_top_at": "zone-boundary point k = (1, 0, 0)", "conduction_bottom_at": "zone-boundary point k = (1, 0, 0)", "least_direct_gap_eV": 2.87, "band_gap_with_spin_orbit_eV": 2.83}, "ground_state": {"method": "r²SCAN", "program": "dft", "energy_above_hull_meV_per_atom": 118, "band_gap_eV": 1.04, "magnetic_order": "none"}, "notes_on_the_results": {"notes": ["The gap with spin–orbit coupling is HSE06's, less the 0.04 eV that the coupling takes from the gap in r²SCAN on this structure.", "The remaining notes are on the crystal's structure and ground state.", "The crystal lies 118 meV per atom above another structure of this formula, one built by analogy with a form of BaMnF₅, in space group P2_12_12_1."]}, "run_times": {"this_property": ["HSE06 single point with band energies (14 atoms, 60 k-points, bands at 6 k-points): 38 s on 16 vCPUs (AMD EPYC).", "r²SCAN+SOC single point with band energies (14 atoms, 45 k-points, with a search for the band edges over many further k-points): 19 s on 16 vCPUs (AMD EPYC).", "Together these used 15 vCPU-minutes.", "Of these, the runs added for a study of the band edges with spin–orbit coupling (methods run: r²SCAN+SOC) used 5.1 vCPU-minutes.", "A calculation may also rest on runs that weren't added for it."]}}